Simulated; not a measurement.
{"formula": "Ba2LaHfO6", "space_group": "C2/m", "property": "relaxed structure and formation energy", "method": {"name": "r²SCAN", "program": "dft", "known_error": "On oxides and halides in our tests, it missed measured formation enthalpies by 0.07 eV per atom and volumes by 1% on average. Its competing phases and elements may have used any of our builds. Put on one zero, their energies agreed within 0.13 meV per atom in nine of ten, but about one magnetic run in fifty ended in another state."}, "notes": ["A learned potential took the relaxation's first steps, and DFT finished it. No distortion of lower symmetry was looked for, except any that an order of spins or orbitals brings, so the crystal may be unstable against one.", "The values with spin–orbit coupling rest on a further run, with no atom moved and the spins started along c. All the others leave it out.", "The hull is built from a list of measured and predicted phases of these elements, in the same method. Most of those were relaxed by a learned potential and then loosely by DFT, which in a few left the potential's cell as it was.", "In our tests the cohesive energies of 22 transition metals missed by 0.4 eV per atom on average, and a compound carries its elements' errors in proportion.", "The states at the Fermi level are averaged over about 0.1 eV.", "A label such as O1 counts that element's sites, in the structure's order.", "The formation energy is relative to bcc Ba, double hcp La, hcp Hf and O₂ molecules.", "Our list of phases has no other structure of this formula, so none was compared.", "r²SCAN can give a metal moments that are too large, or that the real one lacks, and can choose the wrong order."], "caution": "Some of these results are doubtful; see the notes after them.", "structure": {"cell": {"a": 10.648, "b": 6.147, "c": 6.223, "beta": 124.98}, "sites": [["Ba", "4i", 0.2476, 0, 0.7383], ["La", "2a", 0, 0, 0], ["Hf", "2d", 0, 0.5, 0.5], ["O", "4i", 0.2681, 0, 0.1888], ["O", "8j", 0.0453, 0.2629, 0.3139]], "relaxed_in": "r²SCAN", "before_relaxation": {"source": "a calculated one from the Alexandria database", "space_group": "C2/m", "cell": {"a": 10.728, "b": 6.2, "c": 6.265, "beta": 124.94}, "sites": [["Ba", "4i", 0.2475, 0, 0.7377], ["La", "2a", 0, 0, 0], ["Hf", "2d", 0, 0.5, 0.5], ["O", "4i", 0.2679, 0, 0.1917], ["O", "8j", 0.0434, 0.2631, 0.3118]]}}, "values": {"formation_energy_eV_per_atom": -3.22, "energy_above_hull_meV_per_atom": 127, "cohesive_energy_eV_per_atom": 6.36, "band_gap_eV": 0.0, "states_at_fermi_level_per_eV_per_atom": 0.65, "unenhanced_sommerfeld_coefficient_mJ_per_K2_per_mol_of_atoms": 1.53, "density_g_per_cm3": 6.85, "volume_Å3_per_atom": 16.69, "magnetic_order": "ferromagnetic", "kind_of_order_is_decided_in_this_method": false, "net_moment_μB_per_formula_unit": 1.0, "formation_energy_with_spin_orbit_eV_per_atom": -3.221, "band_gap_with_spin_orbit_eV": 0.0, "states_at_fermi_level_with_spin_orbit_per_eV_per_atom": 0.62, "dimensions_of_bonding": 3, "is_polar": false, "nearest_neighbours_Å": {"Hf–O": 2.08, "La–O": 2.36, "Ba–O": 2.68}, "neighbours": {"Ba": "12 O at 2.68 to 3.55 Å [distorted BaO₁₂ cuboctahedron]", "La": "6 O (4 at 2.36 and 2 at 2.38 Å) [LaO₆ octahedron, angles 86 to 94°]", "Hf": "6 O (4 at 2.08 and 2 at 2.09 Å) [HfO₆ octahedron]", "O1": "1 Hf at 2.09 Å, 1 La at 2.38 Å and 3 Ba (1 at 2.68 and 2 at 3.13 Å)", "O2": "1 Hf at 2.08 Å, 1 La at 2.36 Å and 4 Ba (2 at 2.78 to 2.81 and 2 at 3.36 to 3.46 Å)"}, "shortest_distances_of_other_pairs_Å": {"Ba–Hf": 3.74, "Ba–La": 3.76}, "lowest_mixture_of_other_formulas": [{"formula": "Ba3Hf2O7", "space_group": "I4/mmm", "share_of_atoms": 0.6, "formation_energy_eV_per_atom": -3.521, "structure_is_from": "the Materials Project"}, {"formula": "La2O3", "space_group": "P-3m1", "share_of_atoms": 0.25, "formation_energy_eV_per_atom": -3.683, "structure_is_from": "the Materials Project"}, {"formula": "BaO2", "space_group": "I4/mmm", "share_of_atoms": 0.15, "formation_energy_eV_per_atom": -2.087, "structure_is_from": "the Materials Project"}], "energy_above_that_mixture_meV_per_atom": 127}, "notes_on_the_results": {"notes": ["Through its 12 O, Ba shares faces with 6 Ba, 4 La and 4 Hf, and corners with 12 Ba. Through its 6 O, La shares faces with 8 Ba, and corners with 6 Hf. Through its 6 O, Hf shares faces with 8 Ba, and corners with 6 La.", "The magnetic order is undecided, since the lowest states are too close to rank with confidence.", "The crystal's carriers and moments are those of holes in its anions' p bands. A functional without exact exchange spreads such holes too far, and so can a hybrid on the same symmetric structure. A real crystal would probably trap them, on single anions or in bonds between two, and not be a magnetic metal."]}, "run_times": {"relaxation_and_ground_state": ["The learned potential PET-MAD, first guess at the structure, which DFT may not use (10 atoms): 15 s on 4 vCPUs (AMD EPYC).", "r²SCAN single point, 2 runs (10 atoms): 11 s (189 k-points, light settings) and 18 s (60 k-points, spin-polarised) on 4 vCPUs (AMD EPYC).", "r²SCAN single point, 31 runs: from 9 s to 85 s (both of those: 10 atoms, 189 k-points, spin-polarised, light settings) on 16 vCPUs, summing to 11 min.", "r²SCAN relaxation (10 atoms, 6×6×6 k-mesh, spin-polarised, 5 steps): 30 s on 16 vCPUs (AMD EPYC).", "r²SCAN single point with band energies, 3 runs (10 atoms, 8×8×8 k-mesh, spin-polarised): from 22 s (bands at 15 k-points) to 27 s (bands at 400 k-points) on 16 vCPUs (AMD EPYC), summing to 74 s.", "r²SCAN single point with density of states (10 atoms, 5×5×5 k-mesh, 10×10×10 k-mesh for the density of states, spin-polarised): 15 s on 16 vCPUs (AMD EPYC).", "r²SCAN+SOC single point with density of states (10 atoms, 5×5×5 k-mesh, 10×10×10 k-mesh for the density of states): 53 s on 16 vCPUs (AMD EPYC).", "Together these used 3.6 vCPU-hours."]}}